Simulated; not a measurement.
{"formula": "(N2H5)2(C6O4Cl2)", "space_group": "P2_1/c", "property": "orbital make-up of the electronic states", "method": {"name": "r²SCAN+rVV10, with Löwdin's projections of the states", "program": "our DFT code", "known_error": "In our tests on 61 crystals, our DFT code and VASP agreed within 0.05 eV on a centre and 1 point on a share nine times in ten, but another choice of orbitals often changes a share by 10 to 60% of itself, and typically moves a centre by 0.1 eV, or by 0.3 for an early metal's d and 0.7 for a metal's p."}, "notes": ["Our DFT code projects the states on free atoms' orbitals, made orthogonal by Löwdin's method, and our own script averages over energy, so counts and shares are approximate.", "A shell's centre is the mean energy of the middle 80% of its filled states, over all its element's atoms, and its marks are the means around their 10% and 90% points. Its count includes its share of the bonds, so a formally empty shell has one too.", "What a shell has below the lowest energy that is counted, as in the 2s bands of N, O and F, is left out, so its count can be short.", "Energies are from the valence-band top, and states are counted down to −12 eV. A shell may have gaps between its marks, so its centre is a mean and needn't be a level. Weight in a distant band can pull a mark far out, and the centre too.", "The shares of the highest filled and the lowest empty state are means over any states that are degenerate with them. Those within 0.3 eV can differ, since a flatter band nearby can outweigh that state.", "The rest of the states lies in shells that aren't named, such as most elements' outer s, or in no orbital, as between the atoms."], "caution": "The crystal's structure or ground state is in some doubt; see the notes after the results.", "values": {"filled_shells": {"C 2p": {"electrons_per_atom": 2.2, "centre_eV": -5.77, "lower_mark_eV": -9.7, "upper_mark_eV": -0.8}, "H 1s": {"electrons_per_atom": 0.4, "centre_eV": -7.95, "lower_mark_eV": -9.9, "upper_mark_eV": -4.4}, "O 2p": {"electrons_per_atom": 4.6, "centre_eV": -3.87, "lower_mark_eV": -7.5, "upper_mark_eV": -1.1}, "N 2p": {"electrons_per_atom": 3.8, "centre_eV": -6.96, "lower_mark_eV": -9.8, "upper_mark_eV": -2.2}, "Cl 3p": {"electrons_per_atom": 5.1, "centre_eV": -3.86, "lower_mark_eV": -6.9, "upper_mark_eV": -1.9}}, "shares_within_0.3_eV_of_the_valence_band_top_percent": {"C 2p": 53, "O 2p": 26, "Cl 3p": 19, "N 2p": 1, "the rest": 2}, "shares_within_0.3_eV_of_the_conduction_band_bottom_percent": {"C 2p": 51, "O 2p": 45, "the rest": 3}, "shares_of_the_highest_filled_state_percent": {"C 2p": 56, "O 2p": 28, "Cl 3p": 14, "N 2p": 1, "the rest": 1}, "shares_of_the_lowest_empty_state_percent": {"C 2p": 51, "O 2p": 44, "Cl 3p": 1, "H 1s": 1, "N 2p": 1, "the rest": 3}}, "structure": {"cell": {"a": 7.656, "b": 4.839, "c": 13.053, "beta": 100.64}, "sites": [["C", "4e", 0.0236, 0.2159, 0.0771], ["C", "4e", 0.1396, 0.5764, 0.4442], ["C", "4e", 0.1633, 0.16, 0.0248], ["H", "4e", 0.2821, 0.222, 0.2706], ["H", "4e", 0.3301, 0.5626, 0.8388], ["H", "4e", 0.3895, 0.5889, 0.1009], ["H", "4e", 0.4315, 0.6228, 0.6803], ["H", "4e", 0.4611, 0.1675, 0.9214], ["O", "4e", 0.2712, 0.6273, 0.4037], ["O", "4e", 0.3089, 0.216, 0.5373], ["N", "4e", 0.381, 0.0824, 0.2946], ["N", "4e", 0.484, 0.7321, 0.1351], ["Cl", "4e", 0.0493, 0.0162, 0.6678]], "relaxed_in": "r²SCAN+rVV10", "starting_structure": "a measured one from the Crystallography Open Database"}, "ground_state": {"method": "r²SCAN+rVV10", "program": "our DFT code", "energy_above_hull_meV_per_atom": 303, "magnetic_order": "none"}, "notes_on_the_results": {"notes": ["The remaining notes are on the crystal's structure and ground state.", "In our tests on crystals of molecules, so narrow a gap in r²SCAN+rVV10 was typically 25 to 40% narrower than HSE06's, which may itself be too narrow."]}, "run_times": {"this_property": ["Our DFT code, r²SCAN+rVV10 single point with density of states (52 atoms, 60 k-points, 480-point k-mesh for the density of states): 81 s on 16 vCPUs (AMD EPYC)."]}}